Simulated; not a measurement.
{"material": "Sc(0001) on Mg-ended KMgF₃(001) (cubic perovskite structure)", "family": "metal films on oxides and halides", "design": {"metal": "Sc(0001)", "substrate": "KMgF3(001):Mg"}, "interface": "Sc(0001) on Mg-ended KMgF₃(001) (cubic perovskite structure)", "metal_structure": "hcp", "model": "A clean film on a clean face, at 0 K. It is strained to a common cell with at least six of its atoms to a layer, and never to a smaller one or a multiple of that, even where the two lattices match, so it usually meets the face at many different sites. The work of adhesion is the work to part them, or twice the metal's surface energy if that is less. The contact angle follows from it by the Young–Dupré equation.", "method": "r²SCAN+rVV10 with PAW at 450 eV, in the DFT code. The learned potential PET-MAD searched for the face's reconstruction and the film's placing, and DFT relaxed the lowest that it found, with the ceramic's lower half held and the film's outer layers rigid. There is no dipole correction. Each material's crystal and surface energy, and an insulator's band edges, were calculated once beforehand, and aren't among this design's timed runs.", "check_against_measurements": {"summary": "The work of adhesion was compared with published wetting, mostly read at second hand (Harding 1970, Ogino 1973, Li 1992, Gladkikh 2015, and others). Nearly all is of liquid drops, whose works were divided by 0.78, the median ratio of the liquids' measured tensions to the calculated surface energies. On 46 pairs, changes were 0.73 J/m² off, against 0.84 for predicting none, but changes of substrate alone were no better than predicting none, and Fe, Co and Ni on silica came out about 1 J/m² too low. So the least change is supported only for a change of metal. A single contact angle, fitted to all pairs, does better, at 0.60. Pairs that reacted in the laboratory were left out, though some are allowed here, such as Ti on MgO. The angle was not scored, and the height and the barrier are unchecked. Three pairs that were found later, on Y₂O₃ and BaTiO₃, were missed by 0.4 to 0.6 J/m², and leave those figures nearly as they are. Only 16 of the listed crystals were compared, so the rest are unchecked, as are films of Sb, Bi and compounds.", "properties": {"work of adhesion": {"bar": "missed, with an error in a change of 0.73 J/m² where at most 0.45 was allowed, and 73% of signs right where 80% were needed", "least_change_taken_as_resolved": "0.8 J/m²"}}, "failed": {"a work of adhesion's change between two substrates": "an error in a change of 0.68 J/m², against a bar of 0.45 and 0.60 for predicting no change"}}, "known_limit": "The work to part is the strained film's, while the metal's surface energy is the unstrained one. The contact angle, the cap on the work of adhesion and any interface energy therefore mix the two, and may be biased where the strain changes the film's area by over 5%, as it does in this cell. The size of that bias wasn't calculated.", "warnings": ["This face's ending names its highest atoms, or an ionic crystal's highest cation, which needn't make up its whole outer plane."], "work_of_adhesion_J_per_m2": 0.89, "work_to_part_J_per_m2": 0.89, "work_to_part_before_sides_relax_J_per_m2": 1.35, "work_to_part_by_PET_MAD_J_per_m2": 0.86, "given_back_as_sides_relax_J_per_m2": {"film": 0.12, "ceramic": 0.34}, "contact_angle_degrees": 114, "metal_surface_energy_J_per_m2": 1.5, "ceramic_surface_energy_mean_of_both_faces_J_per_m2": 0.71, "first_layer_above_highest_ceramic_atom_angstrom": 2.36, "first_layer_to_nearest_ceramic_atom": {"Sc–K": {"least_angstrom": 4.7, "mean_angstrom": 4.97, "film_atoms": 9, "film_atoms_near_the_least": 6, "near_means_within_angstrom": 0.35}, "Sc–F": {"least_angstrom": 2.18, "mean_angstrom": 2.67, "film_atoms": 9, "film_atoms_near_the_least": 6, "near_means_within_angstrom": 0.35}, "Sc–Mg": {"least_angstrom": 3.09, "mean_angstrom": 3.2, "film_atoms": 9, "film_atoms_near_the_least": 9, "near_means_within_angstrom": 0.35}}, "in_the_top_angstrom_of_a_cell_of_the_bare_face": "2 F and 1 Mg", "area_angstrom2": 78.5, "film_principal_strains": [-0.0252, -0.062], "angle_as_laid_between_film_shortest_in_plane_bond_and_face_shortest_repeat_degrees": 15.9, "k_mesh": [5, 2, 1], "electron_barrier_with_HSE06_edges_eV": 2.71, "ceramic_HSE06_gap_on_its_mesh_eV": 9.72, "barrier_range_over_the_middle_atoms_eV": 0.31, "barrier_definition": "The bulk's HSE06 conduction edge, lined up on the electrostatic potential at the slab's middle atoms, less the slab's r²SCAN+rVV10 Fermi level. The range is the span of those atoms' line-ups. That span is between single sites of a thin, relaxed slab, and isn't the mean's error. In 173 test designs the innermost atoms alone moved the mean by at most about 0.25 eV.", "bulk_HSE06_and_r2SCAN_edges_seconds_on_16_CPUs": 21, "crystals": ["KMgF₃ is indexed in Pm-3m, with a = 3.962 Å, as DFT relaxed it. It started from the Crystallography Open Database's entry 9006966, which PET-MAD relaxed first."], "structure_relaxed_by_PET_MAD": {"cell_angstrom": [[3.962, 3.962, 0.0], [-11.886, 7.924, 0.0], [0.0, 0.0, 31.507]], "elements": ["K", "K", "K", "K", "K", "F", "F", "F", "F", "F", "Mg", "Mg", "Mg", "Mg", "Mg", "F", "F", "F", "F", "F", "F", "F", "F", "F", "F", "K", "K", "K", "K", "K", "F", "F", "F", "F", "F", "Mg", "Mg", "Mg", "Mg", "Mg", "F", "F", "F", "F", "F", "F", "F", "F", "F", "F", "K", "K", "K", "K", "K", "F", "F", "F", "F", "F", "Mg", "Mg", "Mg", "Mg", "Mg", "F", "F", "F", "F", "F", "F", "F", "F", "F", "F", "Sc", "Sc", "Sc", "Sc", "Sc", "Sc", "Sc", "Sc", "Sc", "Sc", "Sc", "Sc", "Sc", "Sc", "Sc", "Sc", "Sc", "Sc", "Sc", "Sc", "Sc", "Sc", "Sc", "Sc", "Sc", "Sc", "Sc", "Sc", "Sc", "Sc", "Sc", "Sc", "Sc", "Sc", "Sc", "Sc"], "positions_angstrom": [[-7.924, 7.924, 5.567], [-3.962, 3.962, 5.567], [-3.962, 7.924, 5.567], [-11.886, 7.924, 5.567], [0.0, 3.962, 5.567], [-5.943, 9.905, 5.5], [-1.981, 5.943, 5.5], [-5.943, 5.943, 5.5], [1.981, 1.981, 5.5], [-1.981, 1.981, 5.5], [-5.943, 9.906, 7.466], [-1.981, 5.943, 7.466], [-5.943, 5.943, 7.466], [1.981, 1.981, 7.466], [-1.981, 1.981, 7.466], [-7.924, 9.905, 7.494], [-3.962, 5.943, 7.494], [-7.924, 5.943, 7.494], [0.0, 1.981, 7.494], [0.0, 5.943, 7.494], [-5.943, 7.924, 7.494], [-1.981, 3.962, 7.494], [-5.943, 3.962, 7.494], [-9.905, 7.924, 7.494], [1.981, 3.962, 7.494], [-7.924, 7.924, 9.465], [-3.962, 3.962, 9.465], [-3.962, 7.924, 9.465], [0.0, 0.0, 9.465], [0.0, 3.962, 9.465], [-5.943, 9.905, 9.465], [-1.981, 5.943, 9.465], [-5.943, 5.943, 9.465], [1.981, 1.981, 9.465], [-1.981, 1.981, 9.465], [-5.937, 9.914, 11.431], [-1.973, 5.953, 11.429], [-5.954, 5.937, 11.423], [1.97, 1.981, 11.426], [-1.981, 1.968, 11.427], [-7.927, 9.904, 11.54], [-3.962, 5.945, 11.529], [-7.929, 5.949, 11.461], [-0.009, 1.982, 11.495], [0.011, 5.936, 11.484], [-5.945, 7.926, 11.532], [-1.981, 3.959, 11.54], [-5.942, 3.962, 11.454], [-9.913, 7.935, 11.492], [1.984, 3.949, 11.487], [-7.905, 7.92, 13.388], [-3.97, 3.984, 13.373], [-3.976, 7.908, 13.394], [0.009, -0.028, 13.392], [-0.023, 3.969, 13.381], [-5.862, 10.003, 13.495], [-1.879, 6.046, 13.48], [-6.048, 5.848, 13.473], [1.874, 1.994, 13.517], [-1.971, 1.848, 13.506], [-5.999, 9.867, 15.464], [-2.021, 5.882, 15.446], [-5.92, 5.967, 15.431], [2.021, 2.006, 15.467], [-1.969, 2.031, 15.455], [-7.927, 9.778, 15.308], [-3.971, 5.96, 15.328], [-7.949, 6.037, 15.728], [-0.011, 2.272, 15.735], [0.047, 5.774, 15.727], [-5.883, 7.911, 15.358], [-2.082, 3.955, 15.229], [-5.902, 3.944, 15.728], [-10.114, 7.985, 15.732], [2.257, 3.96, 15.737], [-9.314, 11.606, 17.989], [-6.216, 12.114, 17.972], [-11.691, 13.659, 17.965], [-8.269, 14.523, 17.985], [-13.748, 15.842, 17.935], [-10.636, 16.609, 18.36], [-15.896, 18.004, 17.94], [-16.8, 14.979, 18.233], [-19.141, 17.161, 18.342], [-9.734, 13.284, 20.63], [-6.598, 14.107, 20.624], [-11.968, 15.428, 20.712], [-12.765, 12.331, 20.725], [-14.134, 17.633, 20.688], [-15.006, 14.558, 20.738], [-16.34, 19.794, 20.714], [-17.22, 16.767, 20.735], [-7.556, 11.076, 20.72], [-9.308, 11.454, 23.414], [-6.226, 12.335, 23.414], [-11.509, 13.656, 23.414], [-8.427, 14.536, 23.414], [-13.71, 15.857, 23.414], [-10.628, 16.737, 23.414], [-15.911, 18.058, 23.414], [-16.792, 14.976, 23.414], [-18.993, 17.177, 23.414], [-9.748, 13.215, 26.007], [-6.666, 14.096, 26.007], [-11.949, 15.416, 26.007], [-12.83, 12.335, 26.007], [-14.15, 17.618, 26.007], [-15.031, 14.536, 26.007], [-16.352, 19.819, 26.007], [-17.232, 16.737, 26.007], [-7.547, 11.014, 26.007]]}, "structure_relaxed_by_DFT": {"cell_angstrom": [[3.962, 3.962, 0.0], [-11.886, 7.924, 0.0], [0.0, 0.0, 31.507]], "elements": ["K", "K", "K", "K", "K", "F", "F", "F", "F", "F", "Mg", "Mg", "Mg", "Mg", "Mg", "F", "F", "F", "F", "F", "F", "F", "F", "F", "F", "K", "K", "K", "K", "K", "F", "F", "F", "F", "F", "Mg", "Mg", "Mg", "Mg", "Mg", "F", "F", "F", "F", "F", "F", "F", "F", "F", "F", "K", "K", "K", "K", "K", "F", "F", "F", "F", "F", "Mg", "Mg", "Mg", "Mg", "Mg", "F", "F", "F", "F", "F", "F", "F", "F", "F", "F", "Sc", "Sc", "Sc", "Sc", "Sc", "Sc", "Sc", "Sc", "Sc", "Sc", "Sc", "Sc", "Sc", "Sc", "Sc", "Sc", "Sc", "Sc", "Sc", "Sc", "Sc", "Sc", "Sc", "Sc", "Sc", "Sc", "Sc", "Sc", "Sc", "Sc", "Sc", "Sc", "Sc", "Sc", "Sc", "Sc"], "positions_angstrom": [[-7.924, 7.924, 5.567], [-3.962, 3.962, 5.567], [-3.962, 7.924, 5.567], [-11.886, 7.924, 5.567], [0.0, 3.962, 5.567], [-5.943, 9.905, 5.5], [-1.981, 5.943, 5.5], [-5.943, 5.943, 5.5], [1.981, 1.981, 5.5], [-1.981, 1.981, 5.5], [-5.943, 9.906, 7.466], [-1.981, 5.943, 7.466], [-5.943, 5.943, 7.466], [1.981, 1.981, 7.466], [-1.981, 1.981, 7.466], [-7.924, 9.905, 7.494], [-3.962, 5.943, 7.494], [-7.924, 5.943, 7.494], [0.0, 1.981, 7.494], [0.0, 5.943, 7.494], [-5.943, 7.924, 7.494], [-1.981, 3.962, 7.494], [-5.943, 3.962, 7.494], [-9.905, 7.924, 7.494], [1.981, 3.962, 7.494], [-7.924, 7.924, 9.465], [-3.962, 3.962, 9.465], [-3.962, 7.924, 9.465], [0.0, 0.0, 9.465], [0.0, 3.962, 9.465], [-5.943, 9.905, 9.465], [-1.981, 5.943, 9.465], [-5.943, 5.943, 9.465], [1.981, 1.981, 9.465], [-1.981, 1.981, 9.465], [-5.934, 9.914, 11.448], [-1.972, 5.955, 11.448], [-5.955, 5.935, 11.439], [1.966, 1.984, 11.434], [-1.979, 1.968, 11.433], [-7.93, 9.9, 11.517], [-3.962, 5.947, 11.501], [-7.928, 5.951, 11.399], [-0.014, 1.992, 11.438], [0.015, 5.928, 11.442], [-5.943, 7.926, 11.5], [-1.987, 3.958, 11.515], [-5.938, 3.962, 11.401], [-9.923, 7.94, 11.447], [1.992, 3.95, 11.438], [-7.903, 7.882, 13.373], [-4.006, 3.991, 13.373], [-3.959, 7.929, 13.394], [0.027, -0.022, 13.377], [-0.024, 3.992, 13.375], [-5.815, 10.048, 13.451], [-1.83, 6.074, 13.444], [-6.093, 5.812, 13.44], [1.798, 2.019, 13.459], [-1.947, 1.802, 13.458], [-6.041, 9.833, 15.432], [-2.058, 5.851, 15.423], [-5.872, 6.015, 15.415], [2.05, 2.011, 15.386], [-1.958, 2.054, 15.384], [-7.95, 9.843, 15.026], [-3.96, 5.944, 15.054], [-7.951, 6.014, 15.724], [0.018, 2.309, 15.702], [0.066, 5.794, 15.676], [-5.922, 7.927, 15.112], [-2.036, 3.939, 15.031], [-5.9, 3.944, 15.717], [-10.076, 7.999, 15.679], [2.3, 3.987, 15.698], [-9.229, 11.647, 17.887], [-6.186, 12.088, 17.907], [-11.709, 13.656, 17.905], [-8.193, 14.576, 17.886], [-13.765, 15.81, 17.896], [-10.597, 16.563, 18.45], [-15.911, 17.966, 17.902], [-16.841, 14.898, 18.463], [-19.138, 17.176, 18.455], [-9.695, 13.344, 20.57], [-6.509, 14.118, 20.571], [-11.977, 15.424, 20.76], [-12.688, 12.319, 20.802], [-14.129, 17.61, 20.834], [-14.972, 14.529, 20.851], [-16.316, 19.762, 20.765], [-17.211, 16.766, 20.854], [-7.534, 11.126, 20.802], [-9.301, 11.437, 23.462], [-6.22, 12.317, 23.462], [-11.503, 13.638, 23.462], [-8.421, 14.519, 23.462], [-13.704, 15.839, 23.462], [-10.622, 16.72, 23.462], [-15.905, 18.04, 23.462], [-16.785, 14.959, 23.462], [-18.987, 17.16, 23.462], [-9.742, 13.198, 26.054], [-6.66, 14.078, 26.054], [-11.943, 15.399, 26.054], [-12.823, 12.317, 26.054], [-14.144, 17.6, 26.054], [-15.024, 14.518, 26.054], [-16.345, 19.801, 26.054], [-17.226, 16.72, 26.054], [-7.54, 10.997, 26.054]]}, "notes_on_the_results": {"warnings": ["The ceramic's top, from which the height is taken, is at its highest F, and 0.25 Å above the bare face's. Of the atoms in its outer 1 Å, 6 of 10 F have risen by 0.20 to 0.25 Å and 4 of 10 F have sunk by 0.36 to 0.45 Å. The rest have kept their heights within 0.1 Å."]}, "run_times": ["search of a film's placings with PET-MAD (111 atoms): 240 s on 16 vCPUs (AMD EPYC).", "r²SCAN+rVV10 relaxation of a slab, 5 runs (36 to 111 atoms): 45 to 588 s each on 16 vCPUs (AMD EPYC, Intel Xeon).", "r²SCAN+rVV10 levels of a slab (111 atoms): 66 s on 16 vCPUs (AMD EPYC)."]}